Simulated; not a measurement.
{"formula": "NaLiS", "space_group": "Pnma", "property": "spin–orbit splittings at the band edges", "method": {"name": "r²SCAN with spin–orbit coupling", "program": "dft", "known_error": "In our tests on 11 semiconductors with no atom heavier than tellurium, r²SCAN's split-off energies were typically 5% under the measured ones (in Carrier and Wei, arXiv:cond-mat/0403409), while its gaps are usually too narrow, and its spin splittings have had only one test against measurement (Sakano et al., arXiv:1205.3005)."}, "notes": ["The bands, and so the gap, were made self-consistent with spin–orbit coupling, with no atom moved.", "The crystal has an inversion, which with time reversal keeps every level twofold, so no band's spins are split.", "The remaining notes are on the crystal's structure and ground state.", "The gap in r²SCAN is typically 20 to 30% too narrow, by our tests."], "values": {"r²SCAN_gap_without_the_coupling_eV": 4.03, "r²SCAN_gap_with_the_coupling_eV": 4.02, "valence_top_at": "Γ", "conduction_bottom_at": "Γ", "valence_split_off_energy_eV": 0.08, "valence_spin_splitting_meV": 0, "valence_spin_splitting_coefficient_α_eV_Å": 0, "conduction_spin_splitting_meV": 0, "conduction_spin_splitting_coefficient_α_eV_Å": 0}, "structure": {"cell": {"a": 6.839, "b": 4.054, "c": 7.361}, "sites": [["Na", "4c", 0.014, 0.25, 0.1831], ["Li", "4c", 0.143, 0.25, 0.5719], ["S", "4c", 0.2799, 0.25, 0.8937]], "relaxed_in": "r²SCAN", "starting_structure": "a calculated one from the Open Quantum Materials Database"}, "ground_state": {"method": "r²SCAN", "program": "dft", "energy_above_hull_meV_per_atom": 0, "magnetic_order": "none"}, "notes_on_the_results": {"notes": ["Without the coupling, the valence edge at Γ has three levels within 83 meV. With it, the second pair of levels there lies 58 meV lower than the first, and the third 126 meV lower. That fits one threefold level which the crystal field has split, with a split-off energy of 80 meV, though the levels' orbitals weren't examined.", "Without the coupling, the conduction edge isn't a threefold level that lies clear of the other bands, so it gets no split-off energy."]}, "run_times": {"this_property": ["r²SCAN+SOC single point with band energies (12 atoms, 54 k-points, with a search for the band edges over many further k-points): 5 s on 16 vCPUs (Intel Xeon)."]}}